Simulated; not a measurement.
{"formula": "Pd2Ag3Au4", "space_group": "C2/m", "property": "electric field gradients and quadrupole couplings", "method": {"name": "r²SCAN", "program": "dft", "known_error": "These runs use's own PAW data, which differ from the ground state's."}, "notes": ["The gradients are for atoms at rest. Vzz is the tensor's principal value of largest size. A coupling is the size of eQVzz/h, for the isotope's tabulated quadrupole moment Q (Stone, IAEA, INDC(NDS)-0833, 2021). A site's number counts its element's sites in the structure's order.", "Spin–orbit coupling is left out, which can move the gradients at and beside Au. In our tests it moved some heavy elements' by next to nothing, and Bi's in Bi₂Se₃ by over half."], "caution": "Some of these results are doubtful; see the notes after them.", "values": {"sites": {"Pd": {"Vzz_1e21_V_per_m2": null}, "Ag1": {"Vzz_1e21_V_per_m2": 2.65, "asymmetry": 0.36}, "Ag2": {"Vzz_1e21_V_per_m2": -1.48, "asymmetry": 0.44}, "Au1": {"Vzz_1e21_V_per_m2": 3.13, "asymmetry": 0.04, "Vzz_axis": "at 39° to its shortest bond (to Pd)", "isotope": "197Au", "quadrupole_coupling_size_MHz": 41.4, "highest_NQR_line_MHz": 20.7}, "Au2": {"Vzz_1e21_V_per_m2": 5.94, "asymmetry": 0.53, "Vzz_axis": "along b", "isotope": "197Au", "quadrupole_coupling_size_MHz": 78.6, "highest_NQR_line_MHz": 41.1}}}, "structure": {"cell": {"a": 12.276, "b": 4.128, "c": 6.301, "beta": 108.69}, "sites": [["Pd", "4i", 0.3343, 0, 0.999], ["Ag", "2a", 0, 0, 0], ["Ag", "4i", 0.1132, 0, 0.6718], ["Au", "4i", 0.2232, 0, 0.3256], ["Au", "4i", 0.445, 0, 0.6689]], "relaxed_in": "r²SCAN", "starting_structure": "a calculated one from the Alexandria database"}, "ground_state": {"method": "r²SCAN", "program": "dft", "energy_above_hull_meV_per_atom": 10, "magnetic_order": "none"}, "notes_on_the_results": {"notes": ["In 10²¹ V/m², Vzz comes out as −0.41 (asymmetry 0.82) at Pd. That isn't given as a value, since it changes much with the k-points.", "At Au1, a coarser mesh of k-points changes the gradient by 10%.", "At Au2, a coarser mesh of k-points changes the gradient by 7%.", "By Löwdin's projections in the DFT code, Au1's d orbitals hold 9.78 electrons, and dxy + dx²−y² − (dxz + dyz)/2 − dz² is 0.00, with z along the axis of Vzz; Au2's d orbitals hold 9.78 electrons, and dxy + dx²−y² − (dxz + dyz)/2 − dz² is −0.01, with z along the axis of Vzz. These counts move charge from anions to cations, so they compare only between sites with like neighbours, and to about 0.03 electron. A positive imbalance makes Vzz more positive, but uneven p orbitals, which aren't counted, often outweigh it.", "The gradient at Au1 and Au2 is less sure than the known error says. Those of linear gold(I) were 11 to 38% too small, and those of square-planar gold(III) up to 1.9 mm/s off, most of all where the measured one is near zero.", "At Ag1 and Ag2, a coarser mesh of k-points may change the gradient by up to a quarter, or by 0.04 × 10²¹ V/m² where it is small.", "Where the asymmetry is near 1, Vzz's sign and axis say little.", "The remaining notes are on the crystal's structure and ground state.", "Another structure of this formula, one from Alexandria in space group C2/m too but with its atoms arranged differently, lies 8 meV per atom below the crystal."]}, "run_times": {"this_property": ["r²SCAN single point with electric field gradients (9 atoms, 2,640 k-points): 2.6 min on 16 vCPUs (Intel Xeon).", "r²SCAN single point with electric field gradients on a coarser k-mesh as a check (9 atoms, 1,375 k-points): 47 s on 16 vCPUs (Intel Xeon).", "r²SCAN single point (9 atoms, 640 k-points): 11 s on 16 vCPUs (AMD EPYC).", "Together these used 57 vCPU-minutes."]}}